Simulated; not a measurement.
{"formula": "K3Na2IrO6", "space_group": "C2/m", "property": "magnetic ground state among collinear orders", "method": {"name": "r²SCAN", "program": "The DFT code, and the DFT code for spin–orbit coupling, in r²SCAN's locally collinear form", "known_error": "On oxides and halides that come out as metals without a U in our tests, it told rightly whether a magnet has a net moment or is an antiferromagnet in 25 of 44, and gave moments to 32 of 38 that have no magnetic order. Its competing phases and elements may have used any of our builds. Put on one zero, their energies agreed within 0.13 meV per atom in nine of ten, but about one magnetic run in fifty ended in another state."}, "notes": ["The moments are spins alone, and a site's is that within a sphere whose radius is about 0.4 of its atom's shortest bond. That holds only a third to three quarters of a 4d or 5d ion's spin.", "A label such as O1 counts that element's sites, in the structure's order.", "The values with spin–orbit coupling rest on a further run, with no atom moved and the spins started along c. All the others leave it out.", "The polarisation is averaged over about 0.1 eV.", "Without a U, r²SCAN can turn an insulating oxide or halide with moments into a metal.", "The magnetic orders were compared without spin–orbit coupling, which is strong on Ir, and can change which is lowest.", "r²SCAN can give a metal moments that are too large, or that the real one lacks, and can choose the wrong order."], "caution": "Some of these results are doubtful; see the notes after them.", "values": {"magnetic_order": "ferromagnetic", "kind_of_order_is_decided_in_this_method": false, "net_moment_μB_per_formula_unit": 2.0, "magnetisation_T": 0.14, "site_moments_μB": {"Ir": 0.8, "O1": 0.14, "O2": 0.1}, "spin_polarisation_at_fermi_level_percent": 100, "whole_band_gap_of_the_insulating_spin_eV": 1.16, "with_spin_orbit": {"sizes_of_spin_moments_μB": {"Ir": 0.7}, "net_spin_moment_μB_per_formula_unit": 1.82}, "without_it_on_the_same_k_points": {"sizes_of_spin_moments_μB": {"Ir": 0.8}, "net_spin_moment_μB_per_formula_unit": 2.0}, "list_of_orders": [{"order": "parallel spins", "energy_meV_per_magnetic_atom": 0}, {"order": "spins opposed in half of the Ir–Ir pairs at 5.81 Å, none at 5.84 Å and none at 6.15 Å", "energy_meV_per_magnetic_atom": 6.5}, {"order": "spins opposed in none of the Ir–Ir pairs at 5.81 Å, none at 5.84 Å and all at 6.15 Å", "energy_meV_per_magnetic_atom": 13.8}, {"order": "spins opposed in half of the Ir–Ir pairs at 5.81 Å, all at 5.84 Å and all at 6.15 Å", "energy_meV_per_magnetic_atom": 18.3}, {"order": "spins opposed in all of the Ir–Ir pairs at 5.81 Å, none at 5.84 Å and none at 6.15 Å", "energy_meV_per_magnetic_atom": 19.7}]}, "structure": {"cell": {"a": 5.835, "b": 10.045, "c": 6.154, "beta": 108.27}, "sites": [["K", "2a", 0, 0, 0], ["K", "4g", 0, 0.3222, 0], ["Na", "4h", 0, 0.1654, 0.5], ["Ir", "2d", 0, 0.5, 0.5], ["O", "4i", 0.295, 0, 0.6914], ["O", "8j", 0.1989, 0.364, 0.6855]], "relaxed_in": "r²SCAN", "starting_structure": "a calculated one from the Alexandria database"}, "ground_state": {"method": "r²SCAN", "program": "The DFT code, and the DFT code for spin–orbit coupling, in r²SCAN's locally collinear form", "energy_above_hull_meV_per_atom": 11}, "notes_on_the_results": {"notes": ["By their coarse meshes of k-points, the list's energies can be several meV off.", "The magnetic order is undecided, since the lowest states are too close to rank with confidence. One of them has opposed spins and no net moment, and the values are for another.", "This is the lowest state found from eight collinear starts. The list's distances and energies, per Ir, are from rougher runs with fewer k-points, on the structure relaxed from parallel spins. With the two compared states relaxed and with the full k-points, the best other state (spins opposed in half of the pairs at 5.81 Å, all at 5.84 Å and none at 6.15 Å) lies 3.8 meV per Ir higher. The list leaves out further states, from +19.2 up.", "It is a half-metal, with its gap in the minority spin.", "Spin–orbit coupling takes the ground state's density of states at the Fermi level from 0.55 to 0.27 per eV per atom. So large a change may come from a sharp peak, and is then unreliable. The states vary steeply with energy near the Fermi level, so their average can be far from the density at that level itself.", "The spins' common axis was held where it started, and another may be lower in energy.", "With spin–orbit coupling, Ir's spin density can point many ways within each atom, and r²SCAN has no unique form for that. The run with it takes the locally collinear form, which follows the spin's direction at each point. The gap and Ir's spin can depend strongly on that choice, and on the code. The projected form, which is the DFT code's default and takes only the spin along one axis, tends to give narrower gaps, and the multicollinear form wider ones. None is known to be the most accurate.", "The integral of the spin density's size, whatever its direction, is 1.97 μB per formula unit with the coupling and 2.09 without it."]}}